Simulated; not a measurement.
{"formula": "SrMoO4", "space_group": "I4_1/a", "property": "the optical frequencies, with the atoms that move in each", "method": {"name": "lattice dynamics at Γ, starting from the crystal as relaxed in rev-vdW-DF2", "program": "VASP 6.6.1", "run_in": "rev-vdW-DF2", "as_run": ["VASP calculated the vibrations at Γ from displacements in rev-vdW-DF2, for the relaxed crystal."], "in_general": "The harmonic frequencies at the zone centre of the primitive cell are calculated in the ground state's own method and magnetic order, for a metal or an insulator. They leave out the longitudinal shift, anharmonicity and the rest of the zone, so they can't show that a crystal is stable. Against 15 or more crystals' measurements, r²SCAN's and HSE06's highest frequency was typically 2 or 3% off, more if soft. Our DFT code gives the force constants, or VASP the forces on displaced atoms, from which our own scripts take them. The scripts impose the crystal's symmetry and the acoustic sum rule, and find the modes."}, "notes": ["VASP calculated the vibrations at Γ from displacements in rev-vdW-DF2, for the relaxed crystal."], "values": {"lowest_optical_vibration_at_Γ_in_cm⁻¹": 94, "highest_vibration_at_Γ_without_the_longitudinal_shift_in_cm⁻¹": 873}, "structure": {"origin_choice": 2, "cell": {"a": 5.412, "c": 12.014}, "sites": [["Sr", "4a", 0, 0.25, 0.125], ["Mo", "4b", 0, 0.25, 0.625], ["O", "16f", 0.1385, 0.0122, 0.7068]], "relaxed_in": "rev-vdW-DF2", "starting_structure": "a measured one from the Crystallography Open Database"}, "notes_on_the_results": {"notes": ["Optical vibrations at Γ in cm⁻¹, each with the element that has the largest share of its kinetic energy: 94 (64% Mo), 112 (×2, 58% Sr), 126 (×2, 76% O), 139 (×2, 38% Mo), 151 (63% Sr), 162 (85% Sr), 164 (×2, 42% Sr), 185 (100% O), 231 (100% O), 233 (×2, 86% O), 255 (86% O), 309 (×2, 85% O), 316 (100% O), 322 (99% O), 357 (94% O), 371 (×2, 92% O), 390 (100% O), 391 (97% O), 777 (82% O), 784 (×2, 79% O), 792 (×2, 78% O), 828 (78% O), 873 (100% O), 873 (100% O). In a polar crystal these are the transverse frequencies.", "Each element's frequency in cm⁻¹, if one of its atoms moved in every primitive cell, all in step, with the other atoms held, as a root mean square over sites and directions: Sr 134, Mo 390 and O 494. The root mean square of all the frequencies at Γ, with the three acoustic ones as zero, is 437 cm⁻¹."]}, "run_times": {"this_calculation": ["VASP, rev-vdW-DF2 forces in one displaced cell for Γ phonons, 14 runs (12 atoms, 75 k-points): 67 s to 3.4 min each on 16 vCPUs, summing to 36 min."]}}